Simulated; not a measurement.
{"formula": "Zr6FeAl2", "space_group": "P-62m", "property": "surface energy and work function", "of": {"face": "(1 1 -2 0)", "terminations": ["Zr, with 2 Zr at 0.41 Å beneath it as cut", "2 Zr, with FeAl2 at 0.99 Å beneath it as cut"]}, "method": {"name": "r²SCAN on a slab", "program": "dft", "known_error": "In our r²SCAN tests on four faces of Fe and Ni, work functions were 0.25 to 1.0 eV too low, and Fe's mean surface energy matched measurement; other magnets' are untested."}, "notes": ["The slab was started in the crystal's magnetic order, and no other was tried at the face.", "The surface stress is rough: in our test on one face of a metal, it went from 0.8 to 1.9 N/m with the mesh and the thickness.", "The moments are sizes, for each element's outermost atoms, however deep those lie. Each is within a sphere whose radius is about 0.4 of its atom's shortest bond, so a change in that bond at the face changes the value by that alone.", "The cut breaks 21.8 Zr–Zr (3.23 to 3.26 Å), 17.4 Zr–Al (2.95 to 3.03 Å) and 2.2 Zr–Fe (3.15 Å) bonds per nm², for the two new faces together.", "The slab's two sides differ, so its energy and stress are their means, and any pair of numbers is in the order of the terminations.", "The slab is bare and stoichiometric. A learned potential (PET-OMat) chose its cut and starting positions, from which r²SCAN relaxed it, with its middle held. A reconstruction may have been missed, and no other thickness was tried.", "The remaining notes are on the crystal's structure and ground state.", "r²SCAN puts the magnetic metals Cr, Fe and Co too low in energy beside many of their compounds, so one that has been made can seem unstable, most of all where that element is among its competing phases.", "A non-collinear magnetic order, of which none was calculated, may be lower.", "r²SCAN can give a metal moments that are too large, or that the real one lacks, and can choose the wrong order."], "values": {"mean_surface_energy_J_per_m2": 1.7, "work_function_eV": [3.62, 3.44], "mean_tensile_surface_stress_averaged_over_directions_N_per_m": 1.0, "outer_atoms_move_out_from_slab_middle_A": [{"Zr": -0.07}, {"Zr": -0.14}], "moment_within_spheres_of_topmost_atoms_μB": [{"Fe": 1.44}, {"Fe": 0.58}], "their_moment_within_spheres_in_the_crystal_μB": [{"Fe": 1.46}, {"Fe": 1.46}]}, "structure": {"cell": {"a": 7.952, "c": 3.332}, "sites": [["Zr", "3f", 0.3975, 0, 0], ["Zr", "3g", 0.7493, 0, 0.5], ["Fe", "1a", 0, 0, 0], ["Al", "2d", "1/3", "2/3", 0.5]], "relaxed_in": "r²SCAN", "starting_structure": "a measured one from the Crystallography Open Database", "slab": {"atoms": 36, "thickness_A": 15.9, "surface_cell": {"a": 3.33, "b": 13.78, "gamma": 90.0}}}, "ground_state": {"method": "r²SCAN", "program": "dft", "energy_above_hull_meV_per_atom": 40, "magnetic_order": "antiferromagnetic"}, "run_times": {"this_property": ["The learned potential PET-OMat, first guess at the structure, which DFT may not use (18 atoms): 8 s on 4 vCPUs (Intel Xeon).", "The learned potential PET-OMat, screening and relaxations of candidate slabs, 3 runs (at most 96 atoms): from 37 s (1 face) to 95 s (8 faces) on 16 vCPUs, summing to 2.9 min.", "r²SCAN relaxation in a fixed cell, 4 runs (spin-polarised, cell with vacuum): from 2.0 min (18 atoms, 55 k-points, 6 steps) to 16 min (72 atoms, 15 k-points, 10 steps) on 16 vCPUs (AMD EPYC), summing to 31 min.", "r²SCAN single point, 5 runs (spin-polarised): from 86 s (18 atoms, 595 k-points) to 3.8 min (36 atoms, 68 k-points, cell with vacuum) on 16 vCPUs (AMD EPYC), summing to 10 min.", "r²SCAN single point, 2 runs (72 atoms, 28 k-points, spin-polarised, cell with vacuum): 4.7 to 8.0 min each on 32 vCPUs (AMD EPYC).", "Together these used 19 vCPU-hours.", "These runs were for 4 cuts of its faces together."]}}